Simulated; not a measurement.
{"formula": "ZrIn2", "space_group": "I4_1/amd", "property": "vacancy", "of": {"defect": "Zr vacancy", "charge": 0}, "method": {"name": "r²SCAN supercell, relaxed in a fixed cell", "program": "dft", "known_error": "In 25 pure metals the vacancy's energy was 0.3 eV from the measured one on average and up to 1.1 eV off; no alloy or metallic compound was checked, and of magnetic compounds only two oxides, whose O vacancies were 0.3 and 0.9 eV too high."}, "notes": ["It is in a supercell of 60 atoms that repeats every 9.9 Å.", "In the compound the chemical potential of Zr is at most its element's, and wherever it is lower, the vacancy costs less by as much."], "structure": {"origin_choice": 2, "cell": {"a": 4.406, "c": 27.369}, "sites": [["Zr", "8e", 0, 0.25, 0.2979], ["In", "8e", 0, 0.25, 0.1246], ["In", "8e", 0, 0.25, 0.787]], "relaxed_in": "r²SCAN", "starting_structure": "a calculated one from the Materials Project"}, "values": {"formation_energy_with_its_atom_put_in_its_element_eV": 1.51, "the_same_with_no_atom_moved_eV": 1.81, "element_as": "ω-Zr (space group P6/mmm, lower in r²SCAN than its usual form)", "change_of_net_moment_muB": 0.0}, "ground_state": {"method": "r²SCAN", "program": "dft", "energy_above_hull_meV_per_atom": 0, "magnetic_order": "none"}, "notes_on_the_results": {"notes": ["Relaxing moves the nearest atoms: 10 In by 0.09 Å inwards on average; 2 Zr by 0.04 Å outwards.", "A learned potential (PET-OMat) gave DFT its first guess, and found no other low minimum by pushing the atoms around this vacancy."]}, "run_times": {"this_property": ["The learned potential PET-OMat, relaxations of a supercell with a vacancy (59 atoms, 1 defect position): 25 s on 16 vCPUs (AMD EPYC).", "r²SCAN relaxation in a fixed cell, 2 runs (12 k-points, 4 steps): 50 s (59 atoms) and 56 s (60 atoms) on 16 vCPUs (AMD EPYC).", "r²SCAN single point, 5 runs: from 30 s (59 atoms, 12 k-points) to 4.4 min (59 atoms, 120 k-points) on 16 vCPUs (AMD EPYC), summing to 8.1 min.", "r²SCAN single point (12 atoms, 60 k-points): 26 s on 4 vCPUs (AMD EPYC).", "Together these used 2.8 vCPU-hours.", "Its runs, timed or not, include those on the perfect crystal, but not any shared ones behind its element's energy."]}}